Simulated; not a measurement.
{"title": "On fluorinated α-Al₂O₃(0001), with 15.3 F per nm², Zn(CH₃)₂ hands one CH₃ to one Al atom, and leaves with one of the surface's halogen atoms", "sort": "barrier of a ligand exchange", "process": "A model of a step in thermal atomic layer etching. Materials and reagents are varied systematically, so this pair needn't be a known or workable etch.", "equation": "F* + Zn(CH₃)₂ → CH₃* + ZnF(CH₃)", "notation": "A star marks what is bound to the surface. Each gas is the one written molecule, though some would condense or form dimers, as those of Al and Ga do strongly.", "surface": "fluorinated α-Al₂O₃(0001), with 15.3 F per nm². The reacting atom is one of the top Al atoms, chosen for its bonds to F. It starts with 3 O and 3 F as neighbours, of which no F is terminal. Only paths that hand the ligand to that atom were searched.", "series": [{"series": "On fluorides and fluorinated surfaces, Zn(CH₃)₂ hands one CH₃ to a metal atom, and leaves with one of the surface's halogen atoms", "what_changes": "the surface", "here": "fluorinated α-Al₂O₃(0001), with 15.3 F per nm²"}, {"series": "On surfaces of Al₂O₃ that end in a halide, Zn(CH₃)₂ hands one CH₃ to a metal atom, and leaves with one of the surface's halogen atoms", "what_changes": "the face or the site", "here": "fluorinated α-Al₂O₃(0001), with 15.3 F per nm²"}, {"series": "On fluorinated α-Al₂O₃(0001), with 15.3 F per nm², a reagent hands one CH₃ to one Al atom, and leaves with one of the surface's halogen atoms", "what_changes": "the reagent", "here": "Zn(CH₃)₂"}, {"series": "On fluorinated α-Al₂O₃(0001), with 15.3 F per nm², ZnL₂ hands one L to one Al atom, and leaves with one of the surface's halogen atoms", "what_changes": "the ligand L", "here": "CH₃"}], "method": {"slab": "The slab was cut from the bulk crystal, with 4 Al–O₃–Al layers, of which the lowest is held. Each outer Al and its three O were replaced by three F. Its back has the same ending, which is held too. For this record DFT relaxed all but the 28 held atoms of the slab's 126 (Al₄₂O₄₂F₄₂), in a periodic cell of 12.58 by 12.58 Å at 120° (1.37 nm²) that is 22.5 Å high.", "dft": "Plane-wave PAW DFT, with a cutoff of 570 eV (around which the plane waves fade out), the Γ point alone, Gaussian smearing of 0.02 eV and a dipole correction. Each gas is one molecule in a box, at the same cutoff. Structures were converged on r²SCAN+rVV10's own forces, to 0.03 eV/Å unless a doubt says otherwise, by our optimiser, in which a learned potential only chooses the next point. Each energy is then a single point with a search for lower electronic states, magnetic ones included. The values in HSE06-D3(BJ), rev-vdW-DF2, RPBE and ωB97M-V are such single points on r²SCAN+rVV10's structures, and not those methods' own minima or saddles. RPBE has no dispersion term, so can put a state that dispersion binds, as it does a large adsorbed molecule, far too high.", "search": "Paths were searched with the potential PET-MAD (PET-MAD-S 1.6, learned from r²SCAN without spin), with D3(BJ) added. From 32 choices of reacting atoms it relaxed 260 poses with the bonds half made, tried to climb from 52 of them to saddles, and drove the bonds from 20 other starts, and found 45 paths, repeats included. The choices were of these sorts: Zn goes to a bridging F of the same Al atom; Zn goes to a bridging F that isn't bonded to that Al atom. 2 of the lowest paths were then tried in DFT. The record gives one that runs downhill from the gas if there is one, and otherwise the lowest, preferring those without side reactions. Each saddle has a negative curvature in DFT, and was followed down on both sides. A lower path, or another reaction altogether, may exist. Any barrier between the gas and the path's start wasn't searched for in DFT. Where a path's products lie above its saddle, it was ranked mostly by their energy in the potential. The potential also searched for deeper bound states, from about 30 starts in which the ligand had already passed. In r²SCAN+rVV10, none had a rise to the products over 0.1 eV above the path's largest.", "zero_point_terms": "They are harmonic, from the vibrations of 17 atoms at and around the reacting bonds, with all the others held.", "warnings": "The optimiser's points go through the program's interface for dynamics, which can warn of a trajectory's energy whenever the search jumps to an unrelated structure. A real change of electronic state at a given structure shows against its single point, and is then listed as a doubt."}, "known_errors": ["This sort missed our check against the temperatures at which chlorosilanes begin to exchange Cl for F on fluoride powders, which tests only an order. Over 14 cases, the path's highest point over the free reagent in r²SCAN+rVV10 put 16 of 22 like pairs (73%) in the measured order, where the mark was 75% and chance gives 50%. No other reagent or sort of surface was tested. Si(CH₃)₄, which doesn't react, lay above SiCl₄ on 5 of the 5 fluorides that have both values, where the mark was 5 of 6. No single step's measured barrier was found.", "A search with twice the effort and another seed led DFT to a highest saddle or a product over 0.1 eV lower in 8 of 28 repeated cases (by up to 1.19 eV), and to another sort of outcome in 3. On bare oxides alone, it found a lower one in 4 of 7. A finer k-mesh changed 14 cases' energies by 0.003 eV on average (0.4% of their mean size), and by at most 0.01.", "Molecules and crystals passed our check of the changes between like cases, against measured or tabulated enthalpies, which include the vibrations that these energies lack. r²SCAN+rVV10's mean errors, with their shares of the enthalpies' mean size, were 0.17 eV (5%) for 19 sublimations of halides, 0.10 eV (9%) for 13 gaseous dimers and adducts, 0.31 eV (33%) for 9 gas reactions that each exchange two to four F for Cl (half of it from InF₃ alone) and 0.33 eV (35%) for 4 reactions that form gaseous acetylacetonates. In the first two groups its values mostly lie above the enthalpies. On r²SCAN+rVV10's structures the four shares were 4, 8, 50 and 52% in HSE06-D3(BJ); 11, 10, 39 and 46% in rev-vdW-DF2; 43, 42, 41 and 53% in RPBE; 4, 5, 35 and 24% in ωB97M-V.", "Energies are electronic ones, extrapolated to no smearing, with no zero-point, thermal or entropy terms and no spin–orbit coupling. They hold for this slab and coverage, and the slab's size wasn't varied for this case."], "doubts": ["Its metal atoms are sixfold, under a closed layer of bridging F, so it's probably far less reactive than a rough fluorinated surface.", "Some of these results are doubtful; see the notes after them."], "reacting_bonds": {"site_and_mechanism": "Zn goes to a bridging F of the same Al atom", "bonds_to_form": ["C128–Al104", "Zn127–F113"], "bonds_to_break": ["Zn127–C128"], "bonds_free_to_break_or_stay": ["F113–Al104"]}, "outcome": "One saddle was found on the path. The step's largest rise is from the path's start to the products apart.", "values": [{"quantity": "barrier", "definition": "The energy of the saddle less that of the path's start.", "eV": {"r²SCAN+rVV10": 1.8, "HSE06-D3(BJ)": 1.9, "rev-vdW-DF2": 1.76, "RPBE": 1.85, "ωB97M-V": 1.75}, "agreement": "The slab's 4 methods with dispersion span 0.15 eV, or 8% of r²SCAN+rVV10's value.", "zero_point_term_to_add_eV": {"r²SCAN+rVV10": -0.01}}, {"quantity": "saddle's energy from the gas", "definition": "The energy of the saddle less that of the reactants apart. It's negative where the saddle lies below the gas's level.", "eV": {"r²SCAN+rVV10": 1.5, "HSE06-D3(BJ)": 1.53, "rev-vdW-DF2": 1.52, "RPBE": 2.02, "ωB97M-V": 1.45}, "agreement": "The slab's 4 methods with dispersion agree on the sign, and span 0.08 eV, or 5% of r²SCAN+rVV10's value. RPBE, without dispersion, has the same sign as r²SCAN+rVV10.", "zero_point_term_to_add_eV": {"r²SCAN+rVV10": 0.02}}, {"quantity": "reverse barrier", "definition": "The energy of the saddle less that of the path's end.", "eV": {"r²SCAN+rVV10": 0.35, "HSE06-D3(BJ)": 0.36, "rev-vdW-DF2": 0.38, "RPBE": 0.5, "ωB97M-V": 0.39}, "agreement": "The slab's 4 methods with dispersion span 0.04 eV, or 11% of r²SCAN+rVV10's value.", "zero_point_term_to_add_eV": {"r²SCAN+rVV10": -0.01}}, {"quantity": "largest rise", "definition": "Each method's own largest rise from one state to a later one, between the reactants and the products, among the states that it calculated. In r²SCAN+rVV10 it's from the path's start to the products apart.", "eV": {"r²SCAN+rVV10": 3.49, "HSE06-D3(BJ)": 3.44, "rev-vdW-DF2": 2.98, "RPBE": 2.21, "ωB97M-V": 3.37}, "agreement": "The slab's 4 methods with dispersion span 0.51 eV, or 15% of r²SCAN+rVV10's value.", "zero_point_term_to_add_eV": {"r²SCAN+rVV10": -0.04}}, {"quantity": "adsorption energy", "definition": "The energy of the path's start less that of the reactants apart. It's negative where the gas binds, before it reacts. Only places near the reacting sites were searched.", "eV": {"r²SCAN+rVV10": -0.3, "HSE06-D3(BJ)": -0.37, "rev-vdW-DF2": -0.24, "RPBE": 0.17, "ωB97M-V": -0.3}, "agreement": "The slab's 4 methods with dispersion agree on the sign, and span 0.13 eV, or 43% of r²SCAN+rVV10's value. RPBE, without dispersion, has the opposite sign to r²SCAN+rVV10.", "zero_point_term_to_add_eV": {"r²SCAN+rVV10": 0.03}}, {"quantity": "reaction energy", "definition": "The energy of the products apart less that of the reactants apart. It's negative where the step releases energy. The surface after was relaxed from this path's end, and may not be in its lowest form.", "eV": {"r²SCAN+rVV10": 3.19, "HSE06-D3(BJ)": 3.07, "rev-vdW-DF2": 2.74, "RPBE": 2.21, "ωB97M-V": 3.06}, "agreement": "The slab's 4 methods with dispersion agree on the sign, and span 0.45 eV, or 14% of r²SCAN+rVV10's value. RPBE, without dispersion, has the same sign as r²SCAN+rVV10.", "zero_point_term_to_add_eV": {"r²SCAN+rVV10": -0.01}}, {"quantity": "reaction energy before anything leaves", "definition": "The energy of the path's end less that of the reactants apart.", "eV": {"r²SCAN+rVV10": 1.15, "HSE06-D3(BJ)": 1.16, "rev-vdW-DF2": 1.14, "RPBE": 1.53, "ωB97M-V": 1.06}, "agreement": "The slab's 4 methods with dispersion agree on the sign, and span 0.10 eV, or 9% of r²SCAN+rVV10's value. RPBE, without dispersion, has the same sign as r²SCAN+rVV10.", "zero_point_term_to_add_eV": {"r²SCAN+rVV10": 0.03}}, {"quantity": "desorption energy of what leaves", "definition": "The energy of the products apart less that of the path's end. It includes the surface's relaxation afterwards, and no barrier to it was searched for.", "eV": {"r²SCAN+rVV10": 2.05, "HSE06-D3(BJ)": 1.91, "rev-vdW-DF2": 1.6, "RPBE": 0.68, "ωB97M-V": 2.01}, "agreement": "The slab's 4 methods with dispersion agree on the sign, and span 0.45 eV, or 22% of r²SCAN+rVV10's value. RPBE, without dispersion, has the same sign as r²SCAN+rVV10.", "zero_point_term_to_add_eV": {"r²SCAN+rVV10": -0.05}}, {"quantity": "reaction energy once the surface has settled", "definition": "The same equation's energy, with the surface after in the lowest form that a separate search found for the ligand on that atom. It was relaxed by DFT, at a cutoff of 570 eV throughout, and no path to it was calculated. This record's doubts don't cover that form.", "eV": {"r²SCAN+rVV10": 1.84, "rev-vdW-DF2": 1.73, "RPBE": 1.91, "HSE06-D3(BJ)": 1.72, "ωB97M-V": 1.8}, "agreement": "The slab's 4 methods with dispersion agree on the sign, and span 0.12 eV, or 7% of r²SCAN+rVV10's value. RPBE, without dispersion, has the same sign as r²SCAN+rVV10."}], "rate_constants": {"about": "log₁₀ of rates in s⁻¹ over one saddle at one site, by harmonic transition-state theory. Each takes its method's energies, and r²SCAN+rVV10's quantum vibrations of the atoms that the zero-point terms cover, with those under 50 cm⁻¹ raised to that. The spread is that of the methods with dispersion. It isn't the whole error, since tunnelling, other paths, anharmonic motion and the other atoms' entropy are left out. None is given where a barrier is too low for the theory, or from a molecule that the method binds by under 3kT. They haven't been checked against measurements, and aren't rates of growth or etching.", "tables": [{"of": "From the gas over the saddle. It's for a free site and an ideal gas at 1 Torr, and holds while adsorbed molecules mostly desorb again. None is given where they would mostly fill the site. The products lie above this saddle, so the whole step can be far slower.", "rates": [{"celsius": 150, "log10_per_second": {"r²SCAN+rVV10": -16.6, "HSE06-D3(BJ)": -17.0, "rev-vdW-DF2": -16.9, "RPBE": -22.8, "ωB97M-V": -16.0}, "spread_in_decades": 1.0}, {"celsius": 250, "log10_per_second": {"r²SCAN+rVV10": -13.0, "HSE06-D3(BJ)": -13.3, "rev-vdW-DF2": -13.3, "RPBE": -18.0, "ωB97M-V": -12.5}, "spread_in_decades": 0.8}, {"celsius": 350, "log10_per_second": {"r²SCAN+rVV10": -10.5, "HSE06-D3(BJ)": -10.8, "rev-vdW-DF2": -10.7, "RPBE": -14.8, "ωB97M-V": -10.1}, "spread_in_decades": 0.7}]}, {"of": "From the path's start over the saddle. The molecule can desorb instead, so this doesn't rank gases by how readily they react. The products lie above this saddle, so the whole step can be far slower.", "rates": [{"celsius": 150, "log10_per_second": {"r²SCAN+rVV10": -8.8, "HSE06-D3(BJ)": -10.0, "rev-vdW-DF2": -8.4, "RPBE": null, "ωB97M-V": -8.3}, "spread_in_decades": 1.7}, {"celsius": 250, "log10_per_second": {"r²SCAN+rVV10": -4.7, "HSE06-D3(BJ)": -5.7, "rev-vdW-DF2": -4.4, "RPBE": null, "ωB97M-V": -4.3}, "spread_in_decades": 1.4}, {"celsius": 350, "log10_per_second": {"r²SCAN+rVV10": -1.9, "HSE06-D3(BJ)": -2.7, "rev-vdW-DF2": -1.7, "RPBE": null, "ωB97M-V": -1.6}, "spread_in_decades": 1.1}]}, {"of": "Backwards from the path's end over the saddle. The molecule can desorb instead, so this doesn't rank gases by how readily they react.", "rates": [{"celsius": 150, "log10_per_second": {"r²SCAN+rVV10": 8.2, "HSE06-D3(BJ)": 8.0, "rev-vdW-DF2": 7.8, "RPBE": 6.5, "ωB97M-V": 7.7}, "spread_in_decades": 0.5}, {"celsius": 250, "log10_per_second": {"r²SCAN+rVV10": 8.9, "HSE06-D3(BJ)": 8.8, "rev-vdW-DF2": 8.7, "RPBE": 7.6, "ωB97M-V": 8.5}, "spread_in_decades": 0.4}, {"celsius": 350, "log10_per_second": {"r²SCAN+rVV10": 9.5, "HSE06-D3(BJ)": 9.4, "rev-vdW-DF2": 9.2, "RPBE": 8.3, "ωB97M-V": 9.1}, "spread_in_decades": 0.4}]}]}, "states": {"about": "All of these are r²SCAN+rVV10's, unless a key names another method. An atom's number is its place in the cell, and a bonded neighbour is any atom within about 1.3 times the sum of the covalent radii, which at a saddle can be a mere contact. Energies count from the surface before the step, with any arriving gas far away. An imaginary wavenumber is from DFT's curvature along a direction that the optimiser's model gave, so its size is a lower limit. Stiff vibrations are the harmonic ones above 1300 cm⁻¹, of the atoms around the reacting bonds alone. A slab's gap and edges are those of the whole thin slab at its k-points, surface states and underside included, so they aren't the material's own. Where a molecule has no bound empty level, its LUMO is a state of its box. The dipole is the whole cell's, and is positive where its positive end is on top.", "in_order": [{"state": "the surface before the step", "is": "a minimum", "lengths_Å": {"F113–Al104": 1.76}, "bonded_neighbours_Å": {"Al104": "F113 1.76, F116 1.76, F120 1.76, O79 1.92, O74 1.92, O73 1.92", "F113": "Al104 1.76, Al95 1.85"}, "bader_charges_e": {"Al104": 2.62, "F113": -0.89}, "gap_eV": {"r²SCAN+rVV10": 7.71, "HSE06-D3(BJ)": 8.7}, "band_edges_from_the_vacuum_eV": {"r²SCAN+rVV10": {"highest_filled": -9.32, "lowest_empty": -1.61}, "HSE06-D3(BJ)": {"highest_filled": -10.19, "lowest_empty": -1.5}}, "dipole_e_Å": -0.04}, {"state": "the arriving gas", "is": "a molecule of ZnC₂H₆", "lengths_Å": {"Zn127–C128": 1.91}, "bonded_neighbours_Å": {"Zn127": "C132 1.91, C128 1.91", "C128": "H131 1.09, H129 1.09, H130 1.09, Zn127 1.91"}, "bader_charges_e": {"Zn127": 0.8, "C128": -0.37}, "homo_lumo_gap_eV": {"r²SCAN+rVV10": 5.91, "HSE06-D3(BJ)": 6.18}}, {"state": "the path's start", "is": "a minimum", "energy_eV": -0.3, "lengths_Å": {"C128–Al104": 3.9, "Zn127–F113": 3.17, "Zn127–C128": 1.92, "F113–Al104": 1.76}, "bonded_neighbours_Å": {"Al104": "F120 1.76, F116 1.76, F113 1.76, O79 1.92, O74 1.92, O73 1.92", "F113": "Al104 1.76, Al95 1.84", "Zn127": "C128 1.92, C132 1.92", "C128": "H130 1.09, H131 1.09, H129 1.09, Zn127 1.92"}, "bader_charges_e": {"Al104": 2.62, "F113": -0.9, "Zn127": 0.82, "C128": -0.37, "sum over the atoms from the gas": 0.03}, "gap_eV": {"r²SCAN+rVV10": 4.64, "HSE06-D3(BJ)": 5.26}, "dipole_e_Å": -0.05}, {"state": "the saddle", "is": "a saddle", "energy_eV": 1.5, "lengths_Å": {"C128–Al104": 2.0, "Zn127–F113": 2.1, "Zn127–C128": 2.25, "F113–Al104": 1.73}, "angles_deg": {"Zn127–C128–Al104": 82, "F113–Al104–C128": 100, "C128–Zn127–F113": 83, "Al104–F113–Zn127": 94}, "imaginary_wavenumber_per_cm": 55, "bonded_neighbours_Å": {"Al104": "F120 1.68, F116 1.68, F113 1.73, C128 2.00", "F113": "Al104 1.73, Al95 2.02, Zn127 2.10", "Zn127": "C132 1.91, C128 2.25, F113 2.10", "C128": "H130 1.09, H131 1.09, H129 1.11, Al104 2.00, Zn127 2.25"}, "bader_charges_e": {"Al104": 2.58, "F113": -0.89, "Zn127": 1.01, "C128": -0.82}, "gap_eV": {"r²SCAN+rVV10": 5.32, "HSE06-D3(BJ)": 6.5}, "dipole_e_Å": 1.34, "other_bonds_since_the_reactants": "O73–Al104, O74–Al104 and O79–Al104 parted"}, {"state": "the path's end", "is": "a minimum", "energy_eV": 1.15, "lengths_Å": {"C128–Al104": 1.92, "Zn127–F113": 2.12, "Zn127–C128": 3.49, "F113–Al104": 1.78}, "bonded_neighbours_Å": {"Al104": "F120 1.71, F116 1.71, F113 1.78, C128 1.92", "F113": "Al104 1.78, Al95 2.09, Zn127 2.12", "Zn127": "C132 1.90, F119 2.07, F113 2.12, F109 2.16", "C128": "H130 1.09, H131 1.09, H129 1.09, Al104 1.92"}, "bader_charges_e": {"Al104": 2.55, "F113": -0.89, "Zn127": 1.09, "C128": -0.78}, "gap_eV": {"r²SCAN+rVV10": 5.65, "HSE06-D3(BJ)": 6.85}, "dipole_e_Å": 0.94, "other_bonds_since_the_reactants": "F109–Zn127 and F119–Zn127 formed, and O73–Al104, O74–Al104 and O79–Al104 parted"}, {"state": "the surface after the step", "is": "a minimum", "lengths_Å": {"C128–Al104": 1.91}, "stiff_vibrations_per_cm": [1444, 1447, 3035, 3106, 3115], "bonded_neighbours_Å": {"Al104": "F116 1.70, F120 1.73, F114 1.81, C128 1.91", "C128": "H130 1.09, H129 1.09, H131 1.09, Al104 1.91"}, "bader_charges_e": {"Al104": 2.54, "C128": -0.8}, "gap_eV": {"r²SCAN+rVV10": 6.56, "HSE06-D3(BJ)": 7.55}, "band_edges_from_the_vacuum_eV": {"r²SCAN+rVV10": {"highest_filled": -7.77, "lowest_empty": -1.22}, "HSE06-D3(BJ)": {"highest_filled": -8.68, "lowest_empty": -1.13}}, "dipole_e_Å": 0.68, "other_bonds_since_the_reactants": "Al104–F114 formed, and O73–Al104, O74–Al104, O79–Al104 and Al92–F114 parted"}, {"state": "the leaving gas", "is": "a molecule of ZnCH₃F", "lengths_Å": {"Zn127–F113": 1.73}, "stiff_vibrations_per_cm": [1450, 1452, 3044, 3124, 3126], "bonded_neighbours_Å": {"F113": "Zn127 1.73", "Zn127": "F113 1.73, C132 1.89"}, "bader_charges_e": {"F113": -0.72, "Zn127": 1.01}, "homo_lumo_gap_eV": {"r²SCAN+rVV10": 6.91, "HSE06-D3(BJ)": 7.41}}]}, "structures": {"about": "Positions in Å of the reacting groups and the atoms that hold them, with the vacuum along +z. The minima and saddles are r²SCAN+rVV10's. The slab is periodic in its plane, so two bonded atoms may be printed a cell apart.", "the path's start": "O73 1.11 0.96 10.24; O74 0.28 -1.44 10.24; O79 -1.39 0.48 10.24; Al95 2.70 0.52 11.15; Al104 0.00 0.00 11.48; F109 3.45 -2.71 12.30; F113 1.52 -0.32 12.30; F116 -1.03 -1.16 12.31; F119 4.01 -0.08 12.31; F120 -0.48 1.47 12.31; Zn127 2.54 -0.75 15.27; C128 0.75 -0.05 15.31; H129 0.05 -0.74 14.82; H130 0.40 0.10 16.33; H131 0.69 0.91 14.79; C132 4.33 -1.43 15.30; H133 4.67 -1.56 16.33; H134 4.40 -2.41 14.81; H135 5.03 -0.75 14.81", "the saddle": "O73 1.17 1.00 10.21; O74 0.28 -1.51 10.21; O79 -1.45 0.51 10.22; Al95 2.67 0.53 11.01; Al104 -0.04 -0.01 12.85; F109 3.46 -2.69 12.32; F113 1.56 -0.46 12.36; F116 -1.16 -1.18 12.40; F119 3.94 -0.11 12.31; F120 -0.45 1.57 12.43; Zn127 2.14 -1.00 14.30; C128 0.13 -0.13 14.83; H129 -0.89 0.29 14.88; H130 0.01 -1.07 15.38; H131 0.71 0.57 15.43; C132 3.57 -1.75 15.32; H133 3.45 -1.53 16.38; H134 3.57 -2.83 15.16; H135 4.50 -1.33 14.96", "the path's end": "O73 1.15 1.01 10.19; O74 0.30 -1.51 10.20; O79 -1.46 0.51 10.18; Al95 2.59 0.54 11.01; Al104 -0.11 0.03 13.14; F109 3.47 -2.65 12.38; F113 1.51 -0.40 12.53; F116 -1.10 -1.14 12.40; F119 3.95 -0.21 12.45; F120 -0.44 1.52 12.38; Zn127 2.89 -1.24 13.90; C128 -0.14 0.06 15.06; H129 -1.13 0.39 15.39; H130 0.03 -0.92 15.51; H131 0.59 0.75 15.48; C132 2.93 -1.71 15.75; H133 2.64 -0.87 16.37; H134 2.25 -2.55 15.92; H135 3.94 -2.02 16.00"}, "notes_on_the_results": {"doubts": ["By the surface after the step, Al104 has lost 3 further bonds and risen 1.8 Å. So this path also pulls that atom from its site, and says little about the step at a more open one.", "This path leaves the surface 1.35 eV above its lowest form, so its reaction energy, and any rise to its products, overstate what the exchange has to cost."]}, "run_times": ["search for a molecule's low forms with the learned potential OrbMol-v2, 2 runs (6 to 9 atoms): 13 to 14 s each on 8 vCPUs (AMD EPYC, Intel Xeon).", "search for the step's paths with the learned potential PET-MAD and D3(BJ) (135 atoms): 6,802 s on 16 vCPUs (AMD EPYC).", "r²SCAN+rVV10 relaxation, with the learned potential PET-MAD choosing the steps, 7 runs (126 to 135 atoms): 30 to 301 s each on 16 vCPUs (AMD EPYC, Intel Xeon).", "r²SCAN+rVV10 single point, with a search for lower electronic states, 10 runs (126 to 135 atoms): 41 to 287 s each on 16 vCPUs (AMD EPYC, Intel Xeon).", "r²SCAN+rVV10 relaxation of a molecule in the DFT code, with the learned potential PET-MAD choosing the steps, 3 runs (6 to 9 atoms): 24 to 36 s each on 8 vCPUs (AMD EPYC, Intel Xeon).", "r²SCAN+rVV10 single point of a molecule in the DFT code, with a search for lower electronic states, 5 runs (6 to 9 atoms): 26 to 43 s each on 8 vCPUs (AMD EPYC, Intel Xeon).", "r²SCAN+rVV10 search for saddles and their ends in the DFT code, with the learned potential PET-MAD choosing the steps (135 atoms): 651 s on 16 vCPUs (AMD EPYC).", "rev-vdW-DF2 single point of a molecule in the DFT code, with a search for lower electronic states, 4 runs (6 to 9 atoms): 17 to 29 s each on 8 vCPUs (AMD EPYC, Intel Xeon).", "RPBE single point of a molecule in the DFT code, with a search for lower electronic states, 4 runs (6 to 9 atoms): 13 to 22 s each on 8 vCPUs (AMD EPYC, Intel Xeon).", "HSE06-D3(BJ) single point of a molecule in the DFT code, with a search for lower electronic states, 4 runs (6 to 9 atoms): 26 to 40 s each on 8 vCPUs (AMD EPYC, Intel Xeon).", "ωB97M-V single point of a molecule in the DFT code, with a search for lower electronic states, 2 runs (6 to 9 atoms): 161 to 244 s each on 8 vCPUs (Intel Xeon).", "rev-vdW-DF2 single point, with a search for lower electronic states, 3 runs (126 to 129 atoms): 29 to 68 s each on 16 vCPUs (AMD EPYC).", "RPBE single point, with a search for lower electronic states, 3 runs (126 to 129 atoms): 22 to 38 s each on 16 vCPUs (AMD EPYC).", "HSE06-D3(BJ) single point, with a search for lower electronic states, 3 runs (126 to 129 atoms): 12 to 16 s each on one H200.", "ωB97M-V single point, with a search for lower electronic states (126 atoms): 22 s on one H100.", "rev-vdW-DF2 single points on 4 structures in the DFT code, with a search for lower electronic states (135 atoms): 219 s on 16 vCPUs (AMD EPYC).", "RPBE single points on 4 structures in the DFT code, with a search for lower electronic states (135 atoms): 161 s on 16 vCPUs (Intel Xeon).", "HSE06-D3(BJ) single points on 4 structures in the DFT code, with a search for lower electronic states (135 atoms): 2,101 s on 16 vCPUs (Intel Xeon).", "ωB97M-V single points on 4 structures in the DFT code, with a search for lower electronic states (135 atoms): 3,371 s on 16 vCPUs (Intel Xeon).", "r²SCAN+rVV10 force constants by finite differences in the DFT code, 5 runs (126 to 135 atoms): 268 to 1,634 s each on 16 vCPUs (AMD EPYC, Intel Xeon).", "r²SCAN+rVV10 force constants by finite differences in the DFT code, 2 runs (6 to 9 atoms): 219 to 254 s each on 8 vCPUs (Intel Xeon).", "search for bound states with the learned potential PET-MAD and D3(BJ) (135 atoms): 285 s on 16 vCPUs (Intel Xeon).", "ωB97M-V single point, with a search for lower electronic states, 2 runs (126 to 129 atoms): 25 to 27 s each on one H200.", "search for low forms with the learned potential PET-MAD and D3(BJ) (129 atoms): 1,367 s on 16 vCPUs (AMD EPYC).", "r²SCAN+rVV10 relaxation of a molecule in the DFT code, with the learned potential OrbMol-v2 choosing the steps, 2 runs (6 to 9 atoms): 19 to 20 s each on 16 vCPUs (AMD EPYC).", "a run of the DFT code that needed more memory, 2 runs (6 to 9 atoms): 49 to 50 s each on 8 vCPUs (AMD EPYC).", "ωB97M-V single point of a molecule in the DFT code, with a search for lower electronic states, 2 runs (6 to 9 atoms): 17 to 18 s each on one H200."]}